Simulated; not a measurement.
{"material": "amorphous SiO₂", "defect": "Si in place of O", "method": "These results are calculated by density functional theory, in the hybrid HSE06 unless a key names another functional. The film is modelled by 6 periodic cells, with no surface, which were chosen from 12 for a low energy, a wide gap and few dangling bonds. First the learned potential PET-MAD-S 1.6 quenched them from the melt at about 80 K/ps, with springs to keep hot anions from pairing. r²SCAN then aged each by keeping whichever of over 100 local disturbances lowered it, and r²SCAN+rVV10 relaxed it to zero stress. Plain r²SCAN then relaxed its atoms once more. Each site is a random O atom of a cell. The film only relaxes about the defect, and isn't melted or annealed with it, so an impurity that was there during growth may be bonded otherwise. Our plane-wave PAW DFT code relaxed each charge at fixed volume and spin, first in r²SCAN (500 eV) from distorted starts and from the neighbouring charges' structures, and then in HSE06 (450 eV) from the best of those, at the k-point (¼, ¼, ¼), with Γ too for the band edges. Spin–orbit coupling and zero-point motion are left out. Charged cells have Kumagai and Oba's correction, and vertical levels that of Gake et al., both in our own code, with the film's dielectric constants from perturbation theory in r²SCAN, at Γ in one to three of its cells.", "known_error": "In our tests, mostly on vacancies, H and main-group guests in oxides and nitrides, a site's thermodynamic level in HSE06 moved by 0.05 eV in VASP at the same structures (root mean square), by 0.2 in a cell four times as large, and by 0.2 with 60% more starts, which moved a mean of six sites by 0.1. Most hardly moved, and a few by 1 eV or more. Those starts moved HSE06's vertical levels by 0.4 eV, and formation energies in both HSE06 and r²SCAN by 0.2, apart from two sites in Si₃N₄. Where we compared them, HSE06's gaps of such cells lay from about 1.5 eV under measured ones (SiO₂ and AlN) to about 1 over (Nb₂O₅), so whether a level near an edge is in a real film's gap isn't settled.", "check_against_measurements": "In HSE06, eleven vertical levels in amorphous oxides were 0.9 eV from measured absorption, photoemission and detrapping energies (root mean square), which misses our bar of 0.6, though an absorption also has the attraction that these leave out. The error in a change was 1.2 eV, against 2.1 for predicting none. HSE06's thermodynamic levels in two silicate glasses failed against redox potentials in melts: under 80% of pairs were in order, and changes were worse than predicting none. A melt compensates each charge and these cells don't, and the errors follow the defect's charge, by about 1 eV for each unit.", "warnings": ["Some of these results are doubtful; see the notes after them."], "definitions": "A level is the Fermi level at which two relaxed charges are equal in energy, whatever barrier lies between them. A vertical level keeps the atoms of its first charge, and has no attraction between electron and hole. Each method's edges are its own highest filled and lowest empty levels of the same cell with nothing added. They can be tail states, and they and the film's own traps can lie on the miscoordinated atoms that a fast quench leaves. U is the level at which a charge gains an electron less that at which it loses one. It is given only at sites where every carrier is on or beside the defect, so its mean needn't be the difference of the mean levels. A carrier counts as spread if under about half of it lies in a sphere of 15 atoms' volume. So small a cell can't hold a shallow, hydrogen-like state. A state with no unpaired electron is spin-restricted. Each method has its own state of each charge, which is the lowest that it found, except that one with a spread carrier has to be 0.7 eV lower to count, and one with a carrier trapped elsewhere 0.5 eV. Charges that weren't tried can be lower, as the film itself can trap further carriers. A bond is any contact within 0.45 Å of the covalent radii's sum that no third atom bridges at over 80°. Formation energies have the Fermi level at the method's own valence edge, and exchange atoms with Si and O₂ molecules. They leave out what the glass itself gained, where undoing the defect shows a gain. An atom's spin or share is that in its Voronoi cell.", "charges_tried": ["+2", "+1", "0", "−1", "−2"], "site": "4 of 6", "place_angstrom": [9.35, 5.94, 2.15], "bonds_of_the_O_that_was_there_in_r2scan": "Si at 1.62, Si at 1.63 Å", "the_host_cells_atoms_by_number_of_bonds_in_r2scan": {"O": {"2": 72}, "Si": {"4": 36}}, "structure_before_relaxing_made_from_the_r2scan_host": {"lattice_angstrom": [[11.41, 0.223, 0.147], [0.223, 12.046, -0.093], [0.147, -0.094, 12.041]], "positions_angstrom": {"O1": [6.45, 6.72, 9.76], "O2": [2.23, 5.91, 9.3], "O3": [4.02, 2.93, 5.45], "O4": [10.4, 8.56, 7.47], "O5": [5.74, 7.65, 3.22], "O6": [7.11, 5.96, 4.76], "O7": [0.32, 7.21, 5.34], "O8": [8.82, 6.35, 10.98], "O9": [1.37, 2.46, 5.57], "O10": [2.19, 7.84, 0.59], "O11": [10.82, 7.59, 9.81], "O12": [8.54, 3.82, 3.38], "O13": [9.56, 9.75, 0.67], "O14": [0.62, 6.13, 2.06], "O15": [2.11, 3.49, 10.1], "O16": [2.99, 0.72, 0.73], "O17": [9.32, 1.79, 11.4], "O18": [7.53, 3.39, 10.34], "O19": [2.1, 5.39, -0.1], "O20": [8.38, 8.29, 9.2], "O21": [4.98, 0.57, 4.84], "O22": [0.73, 9.84, 1.33], "O23": [10.17, 10.09, 9.67], "O24": [11.16, 5.97, 7.54], "O25": [3.62, 11.52, 2.97], "O26": [10.0, 3.88, 6.52], "O27": [7.49, 8.54, 4.92], "O28": [10.43, 8.42, 2.69], "O29": [8.2, 3.86, 0.78], "O30": [3.13, 5.92, 2.19], "O31": [2.86, -0.24, 10.22], "O32": [2.95, 11.1, 7.57], "O33": [11.42, 5.29, 10.76], "O34": [10.65, 7.32, 0.34], "O35": [8.27, 2.16, 5.46], "O36": [7.47, 8.48, 11.68], "O37": [3.11, 10.21, 0.08], "O38": [6.85, 1.59, 12.06], "O39": [8.44, 2.44, 8.03], "O40": [0.8, 11.22, 8.96], "O41": [5.89, 10.27, 3.75], "O42": [2.76, 7.3, 4.4], "O43": [5.35, 11.64, 11.32], "O44": [9.19, 6.81, 5.99], "O45": [11.1, 11.71, 11.49], "O46": [2.26, 4.69, 4.49], "O47": [6.73, 4.58, 8.16], "O48": [2.59, 4.38, 7.09], "O49": [1.54, 11.88, 5.49], "O50": [7.61, 9.15, 2.22], "O51": [5.39, 0.44, 1.81], "O52": [3.8, 2.08, 2.99], "O53": [6.28, 2.6, 3.87], "O54": [11.81, 1.99, 10.95], "O55": [10.29, 11.2, 2.79], "O56": [11.46, 3.49, 8.66], "O57": [3.84, 10.42, 5.31], "O58": [6.74, 5.4, 2.25], "O59": [1.11, 9.35, 10.81], "O60": [11.14, 1.33, 4.03], "O61": [2.44, 7.03, 6.97], "O62": [10.72, 1.42, 1.46], "O63": [1.68, 9.3, 5.96], "O64": [4.7, 5.42, 4.09], "O65": [1.8, 1.4, 8.53], "O66": [9.22, 4.8, 8.84], "O67": [4.54, 5.96, 8.07], "O68": [8.6, 1.27, 3.06], "O69": [7.46, 11.13, 0.4], "O70": [6.77, 7.05, 7.12], "O71": [10.57, 1.37, 6.57], "Si72": [7.89, 2.45, 3.93], "Si73": [8.23, 4.77, 2.11], "Si74": [3.82, 0.72, 2.11], "Si75": [6.12, 0.23, 0.39], "Si76": [1.97, 6.35, 1.17], "Si77": [8.0, 2.65, 11.69], "Si78": [2.95, 5.78, 7.85], "Si79": [3.76, 11.54, 11.54], "Si80": [0.41, 1.15, 5.37], "Si81": [2.25, 11.88, 8.77], "Si82": [7.95, 3.77, 8.85], "Si83": [1.83, 7.72, 5.65], "Si84": [2.46, 10.69, 6.08], "Si85": [10.61, 7.2, 6.61], "Si86": [1.05, 2.46, 9.49], "Si87": [10.56, 6.99, 1.92], "Si88": [4.66, 11.19, 4.19], "Si89": [10.52, 4.55, 7.9], "Si90": [2.54, 3.59, 5.66], "Si91": [7.95, 9.63, 0.71], "Si92": [9.93, 8.66, 9.0], "Si93": [10.43, 6.55, 10.97], "Si94": [10.15, 0.79, 2.86], "Si95": [11.5, 10.68, 10.33], "Si96": [10.6, 9.87, 1.92], "Si97": [6.05, 6.09, 3.54], "Si98": [10.74, 1.23, 11.89], "Si99": [1.75, 9.32, 0.18], "Si100": [3.17, 5.84, 3.8], "Si101": [6.7, 8.92, 3.54], "Si102": [7.73, 7.46, 10.43], "Si103": [1.66, 4.98, 10.49], "Si104": [4.8, 2.09, 4.31], "Si105": [9.32, 2.41, 6.65], "Si106": [7.63, 7.13, 5.74], "Si107": [6.13, 6.09, 8.27], "Si108": [9.35, 5.94, 2.15]}}, "gap_in_hse06_ev": 7.47, "gap_in_r2scan_ev": 6.37, "levels": [{"charges": "+2/+1", "above_valence_edge_in_hse06_ev": 2.82, "below_conduction_edge_in_hse06_ev": 4.65, "above_valence_edge_in_r2scan_ev": 1.83}, {"charges": "+1/0", "above_valence_edge_in_hse06_ev": 3.71, "below_conduction_edge_in_hse06_ev": 3.76, "above_valence_edge_in_r2scan_ev": 2.95}, {"charges": "0/−1", "above_valence_edge_in_hse06_ev": 5.28, "below_conduction_edge_in_hse06_ev": 2.2, "above_valence_edge_in_r2scan_ev": 4.33}, {"charges": "−1/−2", "above_valence_edge_in_hse06_ev": 7.32, "below_conduction_edge_in_hse06_ev": 0.16, "above_valence_edge_in_r2scan_ev": 6.51}], "vertical_levels": [{"from_charge": "+2", "to_charge": "+1", "above_valence_edge_in_hse06_ev": 5.42, "below_conduction_edge_in_hse06_ev": 2.06}, {"from_charge": "+1", "to_charge": "+2", "above_valence_edge_in_hse06_ev": 1.55, "below_conduction_edge_in_hse06_ev": 5.93}, {"from_charge": "+1", "to_charge": "0", "above_valence_edge_in_hse06_ev": 5.77, "below_conduction_edge_in_hse06_ev": 1.7}, {"from_charge": "0", "to_charge": "+1", "above_valence_edge_in_hse06_ev": 1.9, "below_conduction_edge_in_hse06_ev": 5.57}, {"from_charge": "0", "to_charge": "−1", "above_valence_edge_in_hse06_ev": 7.46, "below_conduction_edge_in_hse06_ev": 0.01}, {"from_charge": "−1", "to_charge": "0", "above_valence_edge_in_hse06_ev": 4.2, "below_conduction_edge_in_hse06_ev": 3.27}, {"from_charge": "−1", "to_charge": "−2", "above_valence_edge_in_hse06_ev": 8.35, "below_conduction_edge_in_hse06_ev": -0.87, "notes_on_hse06": ["Here it lies within the conduction band."]}, {"from_charge": "−2", "to_charge": "−1", "above_valence_edge_in_hse06_ev": 5.63, "below_conduction_edge_in_hse06_ev": 1.84}], "u_by_charge_in_hse06_ev": {"+1": 0.89, "0": 1.56, "−1": 2.04}, "states_in_hse06": [{"charge": "+2", "unpaired_electrons": 0, "carriers": "on or beside the defect", "lowest_of_the_charges_tried_at_fermi_levels": "below 2.82 eV", "formation_energy_in_r2scan_ev": 3.16, "correction_included_in_hse06_ev": 1.79, "bonds_of_the_added_Si": "O at 1.60, O at 1.82, Si at 2.39, Si at 2.40 Å", "new_bonds_between_anions": ["O6–Si108 at 1.82 Å", "O12–Si108 at 1.60 Å"], "other_minima": [{"uncorrected_energy_over_this_in_hse06_ev": 0.08, "unpaired_electrons": 0}], "unpaired_electrons_tried_in_either_method": [0, 2], "starts": {"HSE06": 2, "r²SCAN": 17}, "largest_force_ev_per_angstrom": 0.04, "relaxed_positions_of_atoms_that_moved_over_0.15_angstrom": {"O1": [6.46, 6.42, 9.61], "O3": [4.19, 3.09, 5.36], "O4": [10.35, 8.36, 7.66], "O5": [5.6, 7.95, 3.28], "O6": [7.49, 6.21, 3.98], "O8": [8.53, 5.97, 11.39], "O9": [1.52, 2.46, 5.42], "O10": [1.94, 7.87, 0.49], "O11": [10.52, 7.46, 10.25], "O12": [8.92, 4.04, 3.68], "O13": [9.56, 9.59, 0.71], "O14": [0.73, 6.22, 2.22], "O15": [2.08, 3.41, 10.25], "O17": [9.32, 2.21, 11.68], "O18": [7.41, 3.22, 10.1], "O20": [8.3, 7.99, 9.25], "O21": [5.3, 0.82, 4.81], "O23": [10.01, 9.96, 9.68], "O25": [3.83, 11.72, 3.07], "O28": [10.47, 8.53, 2.89], "O29": [7.3, 3.82, 0.55], "O30": [3.24, 6.18, 2.17], "O31": [2.65, -0.23, 10.33], "O33": [11.41, 5.22, 10.99], "O34": [10.22, 6.91, 0.81], "O35": [8.43, 2.07, 5.4], "O36": [7.45, 8.23, 11.71], "O38": [6.9, 1.22, 11.61], "O39": [8.57, 2.3, 7.95], "O40": [0.63, 11.25, 8.97], "O41": [6.11, 10.52, 3.82], "O42": [2.89, 7.26, 4.54], "O43": [5.24, 11.42, 11.25], "O44": [9.27, 6.8, 5.81], "O45": [10.62, 11.81, 11.34], "O46": [2.43, 4.69, 4.36], "O47": [6.75, 4.38, 7.9], "O49": [1.71, 11.89, 5.45], "O51": [5.54, 0.44, 1.65], "O52": [4.13, 2.23, 2.88], "O53": [6.52, 2.92, 3.84], "O55": [10.13, 11.28, 2.76], "O57": [4.1, 10.7, 5.47], "O58": [6.36, 6.05, 1.55], "O59": [0.89, 9.5, 10.88], "O62": [10.88, 1.33, 1.4], "O63": [1.93, 9.33, 5.89], "O64": [4.91, 5.55, 3.89], "O68": [8.76, 1.57, 2.9], "O69": [7.39, 10.88, 0.25], "O70": [6.77, 6.71, 6.76], "O71": [10.75, 1.35, 6.51], "Si72": [8.11, 2.62, 3.93], "Si73": [7.69, 5.3, 0.96], "Si74": [4.02, 0.81, 2.09], "Si75": [6.09, 0.01, 0.2], "Si77": [7.77, 2.54, 11.5], "Si80": [0.57, 1.14, 5.28], "Si82": [7.95, 3.62, 8.67], "Si84": [2.63, 10.76, 6.12], "Si87": [10.63, 7.0, 2.39], "Si88": [4.88, 11.45, 4.29], "Si90": [2.66, 3.61, 5.56], "Si91": [7.94, 9.46, 0.69], "Si92": [9.84, 8.48, 9.17], "Si93": [10.3, 6.33, 11.34], "Si95": [11.27, 10.75, 10.32], "Si97": [5.98, 6.41, 3.08], "Si99": [1.59, 9.41, 0.2], "Si100": [3.3, 5.91, 3.77], "Si101": [6.71, 9.1, 3.57], "Si102": [7.58, 7.22, 10.45], "Si104": [5.05, 2.31, 4.24], "Si105": [9.46, 2.31, 6.59], "Si106": [7.73, 7.12, 5.53], "Si107": [6.13, 5.87, 8.06], "Si108": [8.86, 5.5, 3.03]}}, {"charge": "+1", "unpaired_electrons": 1, "carriers": "on or beside the defect", "lowest_of_the_charges_tried_at_fermi_levels": "above 2.82 eV and below 3.71 eV", "formation_energy_in_r2scan_ev": 4.99, "correction_included_in_hse06_ev": 0.44, "bonds_of_the_added_Si": "O at 1.65, Si at 2.34, Si at 2.36 Å", "new_bonds_between_anions": ["O34–Si108 at 1.65 Å"], "atoms_with_most_spin": [{"atom": "Si108", "spin": 0.61}], "other_minima": [{"uncorrected_energy_over_this_in_hse06_ev": 0.41, "unpaired_electrons": 1}], "unpaired_electrons_tried_in_either_method": [1, 3], "starts": {"HSE06": 2, "r²SCAN": 20}, "largest_force_ev_per_angstrom": 0.008, "relaxed_positions_of_atoms_that_moved_over_0.15_angstrom": {"O3": [3.94, 2.91, 5.32], "O4": [10.67, 8.31, 7.68], "O7": [0.22, 7.13, 5.16], "O8": [8.74, 6.2, 10.92], "O10": [2.36, 7.91, 0.57], "O11": [10.81, 7.64, 10.3], "O12": [8.4, 3.8, 3.44], "O13": [9.82, 9.5, 0.99], "O14": [0.92, 6.64, 2.41], "O16": [3.33, 0.71, 0.44], "O17": [9.49, 2.06, 11.29], "O19": [1.87, 5.5, 0.01], "O20": [8.52, 8.25, 9.24], "O21": [4.77, 0.5, 4.81], "O22": [0.97, 9.94, 1.39], "O23": [10.36, 10.09, 9.61], "O24": [11.23, 5.8, 7.42], "O25": [3.74, 11.47, 2.69], "O28": [10.93, 8.97, 3.36], "O29": [7.89, 3.67, 0.82], "O31": [3.28, -0.4, 9.97], "O32": [2.87, 11.13, 7.37], "O34": [10.36, 6.58, 0.72], "O36": [7.73, 8.42, 11.77], "O37": [3.28, 10.21, -0.02], "O38": [7.05, 1.33, 11.75], "O40": [0.98, 11.35, 9.09], "O43": [5.66, 11.31, 11.27], "O49": [1.41, 11.89, 5.32], "O51": [5.62, 0.41, 1.69], "O52": [3.88, 2.01, 2.82], "O54": [11.99, 1.93, 10.95], "O55": [10.47, 11.44, 2.74], "O57": [3.59, 10.34, 5.03], "O58": [6.49, 5.25, 2.34], "O60": [11.09, 1.6, 4.01], "O61": [2.27, 7.0, 6.97], "O62": [10.75, 1.61, 1.41], "O63": [1.52, 9.28, 5.92], "O64": [4.66, 5.51, 4.29], "O65": [2.06, 1.44, 8.6], "O69": [7.8, 11.05, 0.45], "Si73": [7.97, 4.62, 2.11], "Si74": [4.03, 0.69, 1.9], "Si75": [6.38, 0.04, 0.31], "Si76": [2.08, 6.49, 1.26], "Si79": [4.06, 11.44, 11.35], "Si81": [2.44, 11.9, 8.71], "Si84": [2.31, 10.7, 5.93], "Si86": [1.2, 2.46, 9.51], "Si87": [11.1, 7.37, 3.47], "Si88": [4.56, 11.14, 4.05], "Si89": [10.57, 4.39, 7.88], "Si91": [8.19, 9.54, 0.85], "Si92": [10.1, 8.58, 9.19], "Si93": [10.34, 6.35, 11.16], "Si94": [10.19, 1.0, 2.81], "Si96": [10.89, 10.03, 2.12], "Si99": [1.91, 9.4, 0.19], "Si108": [9.43, 6.44, 2.07]}}, {"charge": "0", "unpaired_electrons": 0, "carriers": "on or beside the defect", "lowest_of_the_charges_tried_at_fermi_levels": "above 3.71 eV and below 5.28 eV", "formation_energy_in_r2scan_ev": 7.94, "bonds_of_the_added_Si": "O at 2.18, Si at 2.27, Si at 2.35 Å", "other_minima": [{"uncorrected_energy_over_this_in_hse06_ev": -0.44, "unpaired_electrons": 0, "carriers": "some trapped elsewhere in the film"}, {"uncorrected_energy_over_this_in_hse06_ev": 0.14, "unpaired_electrons": 0}, {"uncorrected_energy_over_this_in_hse06_ev": 0.23, "unpaired_electrons": 2}, {"uncorrected_energy_over_this_in_hse06_ev": 0.43, "unpaired_electrons": 2}], "unpaired_electrons_tried_in_either_method": [0, 2], "starts": {"HSE06": 6, "r²SCAN": 27}, "largest_force_ev_per_angstrom": 0.04, "relaxed_positions_of_atoms_that_moved_over_0.15_angstrom": {"O1": [6.48, 6.55, 9.78], "O4": [10.4, 8.44, 7.62], "O5": [5.67, 7.71, 3.4], "O8": [8.85, 6.18, 11.0], "O10": [2.23, 7.91, 0.36], "O11": [10.79, 7.67, 10.12], "O12": [8.35, 3.89, 3.24], "O14": [0.92, 6.49, 2.19], "O16": [3.11, 0.79, 0.6], "O17": [9.44, 2.28, 11.59], "O18": [7.39, 3.22, 10.22], "O20": [8.37, 8.21, 9.33], "O24": [11.14, 5.92, 7.68], "O25": [3.9, 11.52, 2.76], "O28": [10.46, 8.46, 2.87], "O29": [7.21, 3.43, 0.79], "O30": [3.33, 6.09, 2.16], "O34": [10.53, 7.06, 0.62], "O36": [7.48, 8.21, 11.81], "O38": [7.19, 1.0, 11.51], "O41": [6.04, 10.33, 3.82], "O43": [5.34, 11.4, 11.26], "O45": [10.74, 11.86, 11.32], "O50": [7.68, 8.92, 2.36], "O51": [5.55, 0.7, 1.55], "O57": [3.8, 10.44, 5.16], "O58": [6.51, 5.5, 2.2], "O59": [0.98, 9.56, 10.83], "O66": [9.17, 4.65, 8.86], "O69": [7.29, 10.8, 0.57], "Si73": [7.79, 4.6, 1.78], "Si74": [3.99, 0.8, 1.96], "Si75": [6.18, 0.0, 0.24], "Si76": [2.15, 6.5, 1.14], "Si77": [7.84, 2.46, 11.56], "Si82": [7.9, 3.65, 8.77], "Si87": [10.71, 6.95, 2.26], "Si91": [7.94, 9.38, 0.83], "Si93": [10.44, 6.5, 11.15], "Si95": [11.37, 10.82, 10.28], "Si102": [7.74, 7.28, 10.5], "Si108": [10.03, 4.71, 2.11]}}, {"charge": "−1", "unpaired_electrons": 1, "carriers": "on or beside the defect", "lowest_of_the_charges_tried_at_fermi_levels": "above 5.28 eV and below 7.32 eV", "formation_energy_in_r2scan_ev": 12.26, "correction_included_in_hse06_ev": 0.33, "bonds_of_the_added_Si": "Si at 2.29, Si at 2.32 Å", "atoms_with_most_spin": [{"atom": "Si108", "spin": 0.71}], "other_minima": [{"uncorrected_energy_over_this_in_hse06_ev": 0.33, "unpaired_electrons": 1}], "unpaired_electrons_tried_in_either_method": [1], "starts": {"HSE06": 2, "r²SCAN": 20}, "largest_force_ev_per_angstrom": 0.037, "relaxed_positions_of_atoms_that_moved_over_0.15_angstrom": {"O5": [5.7, 7.8, 3.33], "O7": [0.27, 7.05, 5.49], "O10": [2.3, 7.88, 0.31], "O11": [10.82, 7.74, 10.0], "O12": [7.24, 3.21, 2.61], "O14": [0.9, 6.5, 2.14], "O16": [3.16, 0.74, 0.74], "O17": [9.32, 2.16, 11.4], "O18": [7.3, 2.94, 9.88], "O21": [4.42, 0.39, 5.21], "O23": [10.12, 10.19, 9.55], "O24": [11.06, 6.03, 7.84], "O25": [3.75, 11.39, 2.9], "O26": [10.25, 4.0, 6.56], "O29": [7.42, 4.04, 0.23], "O30": [3.32, 6.14, 2.18], "O34": [10.66, 7.27, 0.49], "O35": [8.59, 2.94, 4.95], "O36": [7.47, 8.29, 11.8], "O38": [6.89, 1.37, 11.81], "O39": [8.32, 2.48, 7.5], "O40": [0.76, 11.38, 8.96], "O41": [5.92, 10.35, 4.05], "O43": [5.35, 11.49, 11.24], "O44": [9.14, 6.71, 6.1], "O45": [10.8, 11.83, 11.37], "O47": [6.73, 4.62, 7.96], "O50": [7.53, 9.3, 2.28], "O51": [5.55, 0.31, 1.73], "O52": [4.02, 1.92, 3.09], "O53": [6.33, 1.85, 4.52], "O57": [3.56, 10.13, 5.2], "O58": [6.49, 5.61, 2.11], "O59": [1.04, 9.55, 10.78], "O60": [11.34, 1.26, 3.84], "O63": [1.44, 9.26, 6.07], "O64": [4.69, 5.58, 4.19], "O66": [9.15, 4.54, 8.88], "O68": [8.65, 1.08, 3.22], "O69": [7.49, 10.97, 0.21], "O71": [10.48, 1.47, 6.25], "Si72": [7.71, 2.27, 3.79], "Si73": [7.73, 4.55, 1.77], "Si74": [4.01, 0.63, 2.11], "Si75": [6.17, 0.07, 0.26], "Si76": [2.14, 6.5, 1.14], "Si77": [7.78, 2.63, 11.38], "Si80": [0.45, 1.16, 5.22], "Si82": [7.85, 3.63, 8.55], "Si84": [2.3, 10.61, 6.09], "Si85": [10.54, 7.12, 6.75], "Si87": [10.68, 6.9, 2.11], "Si88": [4.5, 11.05, 4.3], "Si89": [10.54, 4.52, 8.06], "Si95": [11.4, 10.82, 10.28], "Si98": [10.61, 1.34, 11.85], "Si104": [4.73, 1.84, 4.58], "Si105": [9.39, 2.67, 6.29], "Si108": [9.89, 4.81, 2.58]}}, {"charge": "−2", "unpaired_electrons": 0, "lowest_of_the_charges_tried_at_fermi_levels": "above 7.32 eV", "formation_energy_in_r2scan_ev": 18.78, "correction_included_in_hse06_ev": 1.44, "bonds_of_the_added_Si": "Si at 2.22, Si at 2.29, Si at 2.59 Å", "other_minima": [{"uncorrected_energy_over_this_in_hse06_ev": 0.18, "unpaired_electrons": 0}], "unpaired_electrons_tried_in_either_method": [0], "starts": {"HSE06": 2, "r²SCAN": 10}, "largest_force_ev_per_angstrom": 0.03, "relaxed_positions_of_atoms_that_moved_over_0.15_angstrom": {"O1": [6.55, 6.49, 9.87], "O3": [3.92, 2.97, 5.24], "O4": [10.06, 8.43, 7.5], "O5": [5.7, 7.7, 3.41], "O6": [6.84, 5.83, 4.99], "O7": [0.22, 7.09, 5.58], "O8": [9.0, 6.34, 10.99], "O10": [2.12, 7.98, 0.62], "O11": [10.84, 7.75, 9.85], "O12": [8.28, 3.82, 3.16], "O13": [9.64, 9.71, 0.92], "O16": [3.23, 0.55, 0.58], "O17": [9.5, 2.33, 11.52], "O18": [7.3, 3.02, 10.26], "O19": [2.26, 5.56, -0.17], "O20": [8.3, 8.37, 9.48], "O21": [4.69, 0.49, 4.95], "O22": [0.84, 10.21, 1.18], "O23": [10.17, 10.21, 9.45], "O24": [10.99, 5.92, 7.8], "O25": [3.93, 11.28, 2.78], "O26": [9.99, 3.85, 6.67], "O27": [7.52, 8.42, 5.19], "O28": [11.07, 8.62, 2.75], "O29": [7.38, 3.66, 0.75], "O30": [3.17, 6.09, 2.21], "O31": [3.1, -0.29, 10.04], "O32": [2.86, 11.17, 7.43], "O33": [11.54, 5.41, 10.72], "O34": [10.96, 7.43, 0.34], "O35": [8.31, 2.3, 5.35], "O36": [7.32, 8.16, 11.91], "O37": [3.19, 10.11, -0.17], "O38": [7.34, 1.0, 11.82], "O39": [8.32, 2.28, 7.92], "O40": [0.85, 11.41, 9.01], "O41": [5.89, 10.17, 4.35], "O42": [2.42, 7.43, 4.34], "O43": [5.55, 11.39, 11.18], "O44": [9.14, 6.49, 6.01], "O45": [10.79, 11.88, 11.31], "O46": [2.1, 4.75, 4.41], "O47": [6.67, 4.43, 8.17], "O49": [1.39, 11.9, 5.4], "O50": [7.51, 9.56, 2.59], "O51": [5.64, 0.35, 1.63], "O52": [3.87, 1.86, 2.85], "O53": [6.23, 2.33, 3.91], "O54": [11.98, 1.96, 11.02], "O55": [10.48, 11.3, 2.91], "O57": [3.49, 10.31, 5.11], "O58": [6.1, 5.11, 2.48], "O59": [1.02, 9.52, 10.77], "O60": [11.14, 1.55, 3.99], "O63": [1.41, 9.32, 6.09], "O64": [4.43, 5.71, 4.4], "O65": [1.97, 1.49, 8.59], "O66": [9.13, 4.5, 9.03], "O69": [7.49, 10.58, 0.39], "O70": [6.92, 6.95, 7.32], "Si73": [7.65, 4.78, 1.96], "Si74": [4.08, 0.52, 1.96], "Si75": [6.39, -0.2, 0.29], "Si77": [7.89, 2.49, 11.66], "Si79": [3.96, 11.41, 11.36], "Si82": [7.83, 3.54, 8.85], "Si83": [1.67, 7.76, 5.72], "Si84": [2.25, 10.69, 6.02], "Si85": [10.44, 7.04, 6.75], "Si87": [10.7, 7.17, 1.99], "Si88": [4.6, 11.06, 4.25], "Si89": [10.45, 4.45, 8.1], "Si91": [8.05, 9.11, 1.08], "Si93": [10.57, 6.69, 11.03], "Si95": [11.41, 10.83, 10.26], "Si96": [10.81, 10.01, 1.98], "Si97": [5.86, 6.11, 3.73], "Si100": [2.98, 5.99, 3.81], "Si101": [6.74, 8.89, 3.82], "Si102": [7.74, 7.34, 10.61], "Si104": [4.71, 1.96, 4.26], "Si106": [7.61, 6.94, 5.84], "Si107": [6.18, 5.98, 8.37], "Si108": [8.53, 6.87, 2.29]}}], "notes_on_the_results": {"warnings": ["HSE06 often shares a hole between two O in silica, as at five of our six sites of Al there, where spin resonance finds it on one."]}}